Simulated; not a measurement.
{"material": "Ti(0001) on AlF₃(01−12) (rhombohedral trifluoride structure)", "family": "metal films on oxides and halides", "design": {"metal": "Ti(0001)", "substrate": "AlF3(01-12)"}, "interface": "Ti(0001) on AlF₃(01−12) (rhombohedral trifluoride structure)", "metal_structure": "hcp", "model": "A clean film on a clean face, at 0 K. It is strained to a common cell with at least six of its atoms to a layer, and never to a smaller one or a multiple of that, even where the two lattices match, so it usually meets the face at many different sites. The work of adhesion is the work to part them, or twice the metal's surface energy if that is less. The contact angle follows from it by the Young–Dupré equation.", "method": "r²SCAN+rVV10 with PAW at 450 eV, in the DFT code. The learned potential PET-MAD searched for the face's reconstruction and the film's placing, and DFT relaxed the lowest that it found, with the ceramic's lower half held and the film's outer layers rigid. There is no dipole correction. Each material's crystal and surface energy, and an insulator's band edges, were calculated once beforehand, and aren't among this design's timed runs.", "check_against_measurements": {"summary": "The work of adhesion was compared with published wetting, mostly read at second hand (Harding 1970, Ogino 1973, Li 1992, Gladkikh 2015, and others). Nearly all is of liquid drops, whose works were divided by 0.78, the median ratio of the liquids' measured tensions to the calculated surface energies. On 46 pairs, changes were 0.73 J/m² off, against 0.84 for predicting none, but changes of substrate alone were no better than predicting none, and Fe, Co and Ni on silica came out about 1 J/m² too low. So the least change is supported only for a change of metal. A single contact angle, fitted to all pairs, does better, at 0.60. Pairs that reacted in the laboratory were left out, though some are allowed here, such as Ti on MgO. The angle was not scored, and the height and the barrier are unchecked. Three pairs that were found later, on Y₂O₃ and BaTiO₃, were missed by 0.4 to 0.6 J/m², and leave those figures nearly as they are. Only 16 of the listed crystals were compared, so the rest are unchecked, as are films of Sb, Bi and compounds.", "properties": {"work of adhesion": {"bar": "missed, with an error in a change of 0.73 J/m² where at most 0.45 was allowed, and 73% of signs right where 80% were needed", "least_change_taken_as_resolved": "0.8 J/m²"}}, "failed": {"a work of adhesion's change between two substrates": "an error in a change of 0.68 J/m², against a bar of 0.45 and 0.60 for predicting no change"}}, "warnings": ["This face is polar, so half of its outermost plane was moved to the slab's other side. A real one may be compensated otherwise."], "work_of_adhesion_J_per_m2": 1.39, "work_to_part_J_per_m2": 1.39, "work_to_part_before_sides_relax_J_per_m2": 2.42, "work_to_part_by_PET_MAD_J_per_m2": 1.2, "contact_angle_degrees": 115, "metal_surface_energy_J_per_m2": 2.4, "ceramic_surface_energy_mean_of_both_faces_J_per_m2": 1.2, "first_layer_above_highest_ceramic_atom_angstrom": 1.33, "first_layer_to_nearest_ceramic_atom": {"Ti–F": {"least_angstrom": 2.09, "mean_angstrom": 2.32}, "Ti–Al": {"least_angstrom": 3.07, "mean_angstrom": 3.32}}, "in_the_top_angstrom_of_a_cell_of_the_bare_face": "1 F", "area_angstrom2": 72.1, "film_principal_strains": [-0.0137, -0.0161], "angle_as_laid_between_film_shortest_in_plane_bond_and_face_shortest_repeat_degrees": 0.0, "k_mesh": [5, 2, 1], "electron_barrier_with_HSE06_edges_eV": 2.97, "ceramic_HSE06_gap_on_its_mesh_eV": 10.71, "barrier_range_over_the_middle_atoms_eV": 1.31, "barrier_definition": "The bulk's HSE06 conduction edge, lined up on the electrostatic potential at the slab's middle atoms, less the slab's r²SCAN+rVV10 Fermi level. The range is the span of those atoms' line-ups. That span is between single sites of a thin, relaxed slab, and isn't the mean's error. In 173 test designs the innermost atoms alone moved the mean by at most about 0.25 eV.", "bulk_HSE06_and_r2SCAN_edges_seconds_on_16_CPUs": 45, "crystals": ["AlF₃ is indexed in R-3c, with a = 4.802 Å, c = 12.491 Å, as DFT relaxed it. It started from the Crystallography Open Database's entry 1000467, which PET-MAD relaxed first."], "structure_relaxed_by_PET_MAD": {"cell_angstrom": [[0.0, 5.002, 0.0], [-14.405, 0.0, 0.0], [0.0, 0.0, 29.717]], "elements": ["F", "F", "F", "F", "F", "F", "F", "F", "F", "Al", "Al", "Al", "Al", "Al", "Al", "F", "F", "F", "F", "F", "F", "F", "F", "F", "F", "F", "F", "F", "F", "F", "F", "F", "F", "Al", "Al", "Al", "Al", "Al", "Al", "F", "F", "F", "F", "F", "F", "F", "F", "F", "F", "F", "F", "F", "F", "F", "F", "F", "F", "Al", "Al", "Al", "Al", "Al", "Al", "F", "F", "F", "F", "F", "F", "F", "F", "F", "Ti", "Ti", "Ti", "Ti", "Ti", "Ti", "Ti", "Ti", "Ti", "Ti", "Ti", "Ti", "Ti", "Ti", "Ti", "Ti", "Ti", "Ti", "Ti", "Ti", "Ti", "Ti", "Ti", "Ti", "Ti", "Ti", "Ti", "Ti", "Ti", "Ti", "Ti", "Ti", "Ti", "Ti", "Ti", "Ti", "Ti", "Ti", "Ti", "Ti"], "positions_angstrom": [[-6.719, 2.199, 5.5], [-1.917, 2.199, 5.5], [-11.52, 2.199, 5.5], [-8.314, 0.629, 6.813], [-3.512, 0.629, 6.813], [-13.115, 0.629, 6.813], [-8.71, 3.173, 6.856], [-3.908, 3.173, 6.856], [-13.511, 3.173, 6.856], [-9.601, 4.584, 7.382], [-4.8, 4.584, 7.382], [-14.403, 4.584, 7.382], [-7.235, 2.1, 7.082], [-2.433, 2.1, 7.082], [-12.036, 2.1, 7.082], [-6.246, 3.596, 7.564], [-1.445, 3.596, 7.564], [-11.048, 3.596, 7.564], [-5.834, 0.99, 7.54], [-1.032, 0.99, 7.54], [-10.636, 0.99, 7.54], [-7.662, 2.004, 8.924], [-2.861, 2.004, 8.924], [-12.464, 2.004, 8.924], [-9.056, 4.514, 9.027], [-4.255, 4.514, 9.027], [-13.858, 4.514, 9.027], [-5.759, 2.928, 10.357], [-0.957, 2.928, 10.357], [-10.56, 2.928, 10.357], [-6.245, 0.427, 10.357], [-1.443, 0.427, 10.357], [-11.046, 0.427, 10.357], [-7.202, 1.911, 10.707], [-2.401, 1.911, 10.707], [-12.004, 1.911, 10.707], [-9.603, 4.412, 10.707], [-4.802, 4.412, 10.707], [0.0, 4.412, 10.707], [-8.17, 3.385, 11.105], [-3.372, 3.386, 11.104], [-12.967, 3.383, 11.102], [-8.64, 0.888, 11.102], [-3.843, 0.886, 11.099], [-13.445, 0.885, 11.11], [-5.344, 4.293, 12.437], [-0.527, 4.258, 12.42], [-10.165, 4.305, 12.415], [-6.672, 1.832, 12.489], [-1.947, 1.847, 12.505], [-11.509, 1.815, 12.518], [-8.084, 0.164, 13.711], [-3.31, 0.156, 13.78], [-12.872, 0.156, 13.843], [-8.652, 2.668, 13.737], [-3.886, 2.682, 13.903], [-13.425, 2.686, 13.855], [-9.531, 4.186, 14.029], [-4.783, 4.195, 14.085], [0.054, 4.19, 14.057], [-7.222, 1.669, 14.251], [-2.418, 1.652, 14.301], [-11.975, 1.667, 14.323], [-6.267, 3.263, 14.626], [-1.42, 3.208, 14.616], [-10.928, 3.196, 14.616], [-5.674, 0.704, 14.524], [-0.857, 0.675, 14.416], [-10.458, 0.639, 14.55], [-8.888, 4.064, 15.776], [-4.292, 4.328, 15.889], [-13.982, 4.072, 15.853], [-4.253, 2.852, 17.359], [-2.855, 5.517, 17.235], [-7.28, 2.993, 17.026], [-5.759, 5.642, 17.048], [-10.131, 2.915, 17.114], [-8.55, 5.633, 17.239], [-12.929, 2.82, 17.237], [-11.51, 5.521, 17.384], [-15.81, 2.883, 16.954], [-14.392, 5.573, 17.303], [-5.814, 3.855, 19.355], [-4.307, 6.186, 19.523], [-8.652, 3.801, 19.406], [-7.103, 6.374, 19.456], [-11.495, 3.757, 19.477], [-10.048, 6.335, 19.51], [-14.4, 3.78, 19.428], [-12.944, 6.269, 19.579], [-2.793, 3.794, 19.441], [-15.866, 6.367, 19.476], [-4.289, 2.954, 21.904], [-2.848, 5.455, 21.904], [-7.17, 2.954, 21.904], [-5.729, 5.455, 21.904], [-10.05, 2.954, 21.904], [-8.61, 5.455, 21.904], [-12.931, 2.954, 21.904], [-11.491, 5.455, 21.904], [-15.812, 2.954, 21.904], [-14.372, 5.455, 21.904], [-5.729, 3.787, 24.217], [-4.288, 6.288, 24.217], [-8.61, 3.787, 24.217], [-7.169, 6.288, 24.217], [-11.491, 3.787, 24.217], [-10.05, 6.288, 24.217], [-14.372, 3.787, 24.217], [-12.931, 6.288, 24.217], [-2.848, 3.787, 24.217], [-15.812, 6.288, 24.217]]}, "structure_relaxed_by_DFT": {"cell_angstrom": [[0.0, 5.002, 0.0], [-14.405, 0.0, 0.0], [0.0, 0.0, 29.717]], "elements": ["F", "F", "F", "F", "F", "F", "F", "F", "F", "Al", "Al", "Al", "Al", "Al", "Al", "F", "F", "F", "F", "F", "F", "F", "F", "F", "F", "F", "F", "F", "F", "F", "F", "F", "F", "Al", "Al", "Al", "Al", "Al", "Al", "F", "F", "F", "F", "F", "F", "F", "F", "F", "F", "F", "F", "F", "F", "F", "F", "F", "F", "Al", "Al", "Al", "Al", "Al", "Al", "F", "F", "F", "F", "F", "F", "F", "F", "F", "Ti", "Ti", "Ti", "Ti", "Ti", "Ti", "Ti", "Ti", "Ti", "Ti", "Ti", "Ti", "Ti", "Ti", "Ti", "Ti", "Ti", "Ti", "Ti", "Ti", "Ti", "Ti", "Ti", "Ti", "Ti", "Ti", "Ti", "Ti", "Ti", "Ti", "Ti", "Ti", "Ti", "Ti", "Ti", "Ti", "Ti", "Ti", "Ti", "Ti"], "positions_angstrom": [[-6.719, 2.199, 5.5], [-1.917, 2.199, 5.5], [-11.52, 2.199, 5.5], [-8.314, 0.629, 6.813], [-3.512, 0.629, 6.813], [-13.115, 0.629, 6.813], [-8.71, 3.173, 6.856], [-3.908, 3.173, 6.856], [-13.511, 3.173, 6.856], [-9.601, 4.584, 7.382], [-4.8, 4.584, 7.382], [-14.403, 4.584, 7.382], [-7.235, 2.1, 7.082], [-2.433, 2.1, 7.082], [-12.036, 2.1, 7.082], [-6.246, 3.596, 7.564], [-1.445, 3.596, 7.564], [-11.048, 3.596, 7.564], [-5.834, 0.99, 7.54], [-1.032, 0.99, 7.54], [-10.636, 0.99, 7.54], [-7.662, 2.004, 8.924], [-2.861, 2.004, 8.924], [-12.464, 2.004, 8.924], [-9.056, 4.514, 9.027], [-4.255, 4.514, 9.027], [-13.858, 4.514, 9.027], [-5.759, 2.928, 10.357], [-0.957, 2.928, 10.357], [-10.56, 2.928, 10.357], [-6.245, 0.427, 10.357], [-1.443, 0.427, 10.357], [-11.046, 0.427, 10.357], [-7.202, 1.911, 10.707], [-2.401, 1.911, 10.707], [-12.004, 1.911, 10.707], [-9.603, 4.412, 10.707], [-4.802, 4.412, 10.707], [0.0, 4.412, 10.707], [-8.164, 3.394, 11.059], [-3.363, 3.394, 11.05], [-12.96, 3.393, 11.053], [-8.649, 0.898, 11.054], [-3.85, 0.896, 11.055], [-13.456, 0.896, 11.062], [-5.296, 4.289, 12.418], [-0.504, 4.25, 12.4], [-10.131, 4.314, 12.392], [-6.724, 1.831, 12.464], [-1.975, 1.86, 12.478], [-11.537, 1.818, 12.471], [-8.113, 0.189, 13.719], [-3.313, 0.194, 13.788], [-12.878, 0.177, 13.79], [-8.644, 2.702, 13.742], [-3.848, 2.726, 13.902], [-13.434, 2.708, 13.81], [-9.55, 4.202, 14.038], [-4.778, 4.219, 14.101], [0.06, 4.21, 14.06], [-7.234, 1.68, 14.288], [-2.394, 1.67, 14.321], [-12.0, 1.699, 14.322], [-6.263, 3.271, 14.555], [-1.402, 3.228, 14.602], [-10.969, 3.215, 14.505], [-5.693, 0.723, 14.45], [-0.845, 0.703, 14.334], [-10.493, 0.656, 14.493], [-9.001, 4.1, 15.792], [-4.338, 4.358, 15.887], [-13.928, 4.111, 15.834], [-4.287, 2.898, 17.38], [-2.867, 5.58, 17.276], [-7.289, 2.972, 17.07], [-5.771, 5.665, 17.14], [-10.083, 2.874, 17.185], [-8.501, 5.576, 17.298], [-12.967, 2.808, 17.273], [-11.543, 5.545, 17.235], [-15.81, 2.894, 17.007], [-14.5, 5.532, 17.334], [-5.852, 3.886, 19.356], [-4.331, 6.206, 19.541], [-8.669, 3.734, 19.43], [-7.103, 6.395, 19.473], [-11.488, 3.79, 19.406], [-10.099, 6.296, 19.475], [-14.419, 3.725, 19.419], [-12.929, 6.228, 19.516], [-2.775, 3.832, 19.404], [-15.902, 6.392, 19.502], [-4.302, 2.953, 21.881], [-2.861, 5.454, 21.881], [-7.183, 2.953, 21.881], [-5.742, 5.454, 21.881], [-10.064, 2.953, 21.881], [-8.623, 5.454, 21.881], [-12.945, 2.953, 21.881], [-11.504, 5.454, 21.881], [-15.826, 2.953, 21.881], [-14.385, 5.454, 21.881], [-5.742, 3.787, 24.194], [-4.302, 6.288, 24.194], [-8.623, 3.787, 24.194], [-7.183, 6.288, 24.194], [-11.504, 3.787, 24.194], [-10.064, 6.288, 24.194], [-14.385, 3.787, 24.194], [-12.945, 6.288, 24.194], [-2.861, 3.787, 24.194], [-15.826, 6.288, 24.194]]}, "run_times": ["search of a film's placings with PET-MAD (112 atoms): 115 s on 16 vCPUs (AMD EPYC).", "r²SCAN+rVV10 relaxation of a slab, 5 runs (40 to 112 atoms): 34 to 936 s each on 16 vCPUs (AMD EPYC, Intel Xeon).", "r²SCAN+rVV10 levels of a slab (112 atoms): 65 s on 16 vCPUs (AMD EPYC)."]}